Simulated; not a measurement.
{"formula": "Dy4B4O11F2", "space_group": "C2/c", "property": "electric field gradients and quadrupole couplings", "method": {"name": "r²SCAN", "program": "our DFT code", "known_error": "In our tests on 74 crystals, 83 quadrupole couplings of various elements lay typically 10% from the measured ones, and within 25% four times in five, though small ones can be far off."}, "notes": ["The gradients are for atoms at rest. Vzz is the tensor's principal value of largest size. A coupling is the size of eQVzz/h, for the isotope's tabulated quadrupole moment Q (Stone, IAEA, INDC(NDS)-0833, 2021). A site's number counts its element's sites in the structure's order.", "Any hyperfine field from the 4f moments of Dy is left out.", "The remaining notes are on the crystal's structure and ground state.", "Dy is calculated as trivalent, with its 4f electrons held in the core, so their moment and levels are left out. Its PAW file is pslibrary's, regenerated with an added f projector that was set by agreement with VASP.", "The gap in r²SCAN is usually too narrow, but the 4f levels that are left out, above all Pr's and Tb's, can really lie inside a wide gap, and make the real one narrower still."], "caution": "Some of these results are doubtful; see the notes after them.", "values": {"sites": {"Dy1": {"Vzz_1e21_V_per_m2": null}, "Dy2": {"Vzz_1e21_V_per_m2": null}, "B1": {"Vzz_1e21_V_per_m2": -1.05, "asymmetry": 0.99, "isotope": "11B", "quadrupole_coupling_size_MHz": 1.03, "highest_NQR_line_MHz": 0.596}, "B2": {"Vzz_1e21_V_per_m2": 2.8, "asymmetry": 0.21, "Vzz_axis": "at 89° to its shortest bond (to O)", "isotope": "11B", "quadrupole_coupling_size_MHz": 2.75, "highest_NQR_line_MHz": 1.39}, "O1": {"Vzz_1e21_V_per_m2": 7.54, "asymmetry": 0.65, "isotope": "17O", "quadrupole_coupling_size_MHz": 4.67, "highest_NQR_line_MHz": 1.31}, "O2": {"Vzz_1e21_V_per_m2": -5.87, "asymmetry": 0.54, "isotope": "17O", "quadrupole_coupling_size_MHz": 3.64, "highest_NQR_line_MHz": 1.04}, "O3": {"Vzz_1e21_V_per_m2": 7.32, "asymmetry": 0.42, "isotope": "17O", "quadrupole_coupling_size_MHz": 4.53, "highest_NQR_line_MHz": 1.32}, "O4": {"Vzz_1e21_V_per_m2": 5.72, "asymmetry": 0.06, "isotope": "17O", "quadrupole_coupling_size_MHz": 3.54, "highest_NQR_line_MHz": 1.06}, "O5": {"Vzz_1e21_V_per_m2": -5.27, "asymmetry": 0.94, "isotope": "17O", "quadrupole_coupling_size_MHz": 3.26, "highest_NQR_line_MHz": 0.871}, "O6": {"Vzz_1e21_V_per_m2": 5.5, "asymmetry": 0.2, "isotope": "17O", "quadrupole_coupling_size_MHz": 3.4, "highest_NQR_line_MHz": 1.01}, "F": {"Vzz_1e21_V_per_m2": -2.79, "asymmetry": 0.59}}}, "structure": {"cell": {"a": 13.363, "b": 4.577, "c": 13.592, "beta": 91.44}, "sites": [["Dy", "8f", 0.0589, 0.0205, 0.3702], ["Dy", "8f", 0.2194, 0.0174, 0.1304], ["B", "8f", 0.0936, 0.4761, 0.2135], ["B", "8f", 0.0962, 0.4562, 0.5229], ["O", "4e", 0, 0.3412, 0.25], ["O", "8f", 0.0797, 0.164, 0.5336], ["O", "8f", 0.0873, 0.3633, 0.1044], ["O", "8f", 0.0978, 0.217, 0.7233], ["O", "8f", 0.1157, 0.4377, 0.9316], ["O", "8f", 0.1766, 0.3154, 0.2565], ["F", "8f", 0.2306, 0.0275, 0.4218]], "relaxed_in": "r²SCAN", "starting_structure": "a calculated one from the Materials Project"}, "ground_state": {"method": "r²SCAN", "program": "our DFT code", "energy_above_hull_meV_per_atom": 34, "magnetic_order_without_4f_moments": "none"}, "notes_on_the_results": {"notes": ["In 10²¹ V/m², Vzz comes out as −18.0 (asymmetry 0.77) at Dy1 and −16.6 (asymmetry 0.46) at Dy2. That isn't given as a value, since the 4f electrons are frozen as a round shell, which leaves out their own gradient.", "By Löwdin's projections, B1's p orbital along the axis of Vzz holds 0.63 electrons, and the two across it 0.59 each on average; B2's p orbital along the axis of Vzz holds 0.52 electrons, and the two across it 0.65 each on average. These counts move charge from anions to cations, so they compare only between sites with like neighbours, and to about 0.03 electron. In our tests an imbalance of under 0.2 electron followed the gradient poorly.", "Where the asymmetry is near 1, Vzz's sign and axis say little."]}, "run_times": {"this_property": ["Our DFT code, r²SCAN single point with electric field gradients (42 atoms, 96 k-points): 17 s on 16 vCPUs (AMD EPYC).", "Our DFT code, r²SCAN single point (42 atoms, 96 k-points): 27 s on 16 vCPUs (AMD EPYC).", "Together these used 12 vCPU-minutes."]}}